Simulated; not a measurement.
{"material": "amorphous SiO₂/largely crystalline HfO₂ with an oxide layer of 50% Pr and 50% W", "family": "dipole layers between amorphous silica and largely crystalline hafnia", "design": {"dopant": "Pr", "codopant": "W", "share": 50}, "added_cations_1e14_per_cm2": {"Pr": 3.63, "W": 3.63}, "method": "Learned potentials made this structure. NEP89 quenched the two films, and PET-MAD relaxed them, and then, with every mass set to 25 u, melted the middle of the stack at 5000 K, held it at 3200 K for 4.5 ps, cooled it to 1400 K in 9 ps and then to 100 K, and relaxed it. r²SCAN in our DFT code at 500 eV (PAW, Γ point, dipole correction) then relaxed it for up to 12 steps, towards 0.12 eV/Å. Atoms tagged 0 stayed where the potentials put them, and those tagged 2 moved as one body. The undoped stacks' and crystalline oxides' values were calculated beforehand in our DFT code, with the same PAW files. A threshold shift is the vacuum step of a blank, which is the same stack with a layer of HfO₂, less this stack's. The learned potential is poor for open 4f shells, so it melted La in place of Pr, and only the DFT relaxation tells the two apart. There Pr is trivalent, with its 4f electrons held in the core, so their levels are left out of the gap.", "check_against_measurements": "This method missed its check: for six elements, differences between mean shifts were 0.32 V off, where 0.25 was allowed and predicting no change gives 0.44. That supports a large change's direction, and not its size. The other quantities are unchecked. No measured shift was compared for Pr. No measured shift was compared for W.", "limits": "There is no silicon channel, gate metal or fixed charge, and the layer was put at the interface by hand. The potentials have no explicit long-range electrostatics. PET-MAD's energies favour large dipoles more than r²SCAN's do, so it probably exaggerates differences between layers. The slab's free faces can set its gap. The melt's height is fixed by an assumed volume for each oxide, which the added thickness mostly repeats.", "note": "This is one small glass. Its step scatters from glass to glass by 0.6 to 1.2 V, depending on the layer, so only the mean of many is a prediction. A state's shares are as our DFT code divides it among the atoms, and another division would give other shares.", "caution": "Some of these results are doubtful; see the notes after them.", "zero_of_the_shifts": "The blank only adds HfO₂ to HfO₂, which should shift nothing, yet its vacuum step lies 0.26 ± 0.05 V from that of the stack with no layer, for an unknown cause. So the zero of these shifts is unsure by about that much, and those from the blank were mostly more negative than the measured ones.", "threshold_shift_of_all_cells_V": {"mean": -0.408, "standard_error": 0.081, "cells": 127, "mean_from_the_stack_with_no_layer": -0.145}, "r2SCAN": {"vacuum_step_hafnia_less_silica_eV": -0.781, "slab_gap_eV": 2.752, "highest_filled_state_shares": {"Si": 0.0, "O": 0.94, "Hf": 0.04, "W": 0.0, "Pr": 0.02}, "lowest_empty_state_shares": {"Si": 0.01, "O": 0.39, "Hf": 0.01, "W": 0.57, "Pr": 0.02}, "threshold_shift_V": -0.485, "largest_force_left_eV_per_angstrom": 0.084, "dopants": {"Pr": {"effective_coordination_number": 5.51, "oxygen_bond_angstrom": 2.424, "share_of_its_oxygens_on_Si": 0.36, "share_of_its_oxygens_on_Hf": 0.55}, "W": {"effective_coordination_number": 4.63, "oxygen_bond_angstrom": 1.842, "share_of_its_oxygens_on_Si": 0.06, "share_of_its_oxygens_on_Hf": 0.47}}, "Si_O_Si_bridges": 45, "oxygens_on_one_Si": 6, "O_O_bonds": 0}, "structure_from_the_learned_potentials": {"cell_angstrom": [10.5, 10.5, 30.0], "elements": "Si O Si O O O O O O Si O O Si O O O Si O O O Si O O O Si O O O O O Si O Si Si Si Si Si Si O O O O O Si Si O O O Si O O Si O Si Si O O Si O Si O O O O Si O O O O O Si O O O O Hf O O O O Hf O O Hf O Hf Hf O O O O O Hf O Hf O Hf O Hf Hf Hf O Hf O Hf O Hf O Hf O O Hf O O Hf O Hf O O O O O O Hf Hf Hf Hf O O O O Hf O O O O O O O O O Hf O O O O O O O O W Pr O O O W Pr O O Pr O O O W W O O O Pr O", "tags": "11010110011110111000000011111010111100011100100100101001100110111001000112222112122212121111211211121212221122211211221112111221122222221111221211111111111111111111111111", "positions_angstrom": [[0.79, 5.004, 11.814], [8.045, 0.578, 12.798], [9.562, 9.841, 6.541], [9.101, 4.504, 18.843], [8.583, 8.67, 5.933], [1.421, 3.584, 12.309], [3.419, 1.98, 11.718], [3.155, 3.699, 8.096], [9.185, 4.072, 5.836], [6.256, 4.866, 10.77], [3.56, 10.353, 10.156], [0.974, 1.006, 11.808], [7.354, 7.5, 9.733], [2.905, 9.26, 7.828], [2.765, 7.834, 9.932], [5.828, 3.564, 9.892], [2.554, 9.33, 9.4], [1.441, 1.63, 7.531], [7.373, 2.01, 6.015], [2.531, 6.176, 7.546], [7.741, 3.559, 6.467], [5.068, 5.57, 7.825], [2.299, 7.861, 5.605], [6.284, 1.317, 8.287], [4.226, 0.543, 11.453], [1.564, 2.687, 9.84], [9.778, 9.465, 11.937], [6.293, 6.261, 9.935], [7.628, 8.778, 17.48], [8.574, 0.166, 7.558], [3.163, 8.805, 13.008], [7.752, 3.458, 8.123], [3.153, 6.723, 11.004], [6.918, 2.538, 9.207], [7.059, 1.477, 11.898], [9.046, 9.915, 13.34], [7.122, 0.737, 7.03], [2.515, 6.272, 5.928], [0.587, 4.054, 7.551], [1.76, 9.007, 12.271], [7.846, 4.7, 11.194], [3.615, 5.51, 10.002], [2.121, 0.061, 5.627], [1.067, 1.28, 5.962], [9.196, 5.525, 10.896], [4.037, 5.784, 5.451], [10.129, 0.573, 5.628], [1.041, 9.745, 9.861], [3.575, 5.255, 8.38], [0.416, 9.106, 7.052], [6.352, 2.563, 12.855], [7.108, 8.424, 6.632], [0.059, 4.803, 10.335], [5.492, 5.781, 6.265], [1.964, 9.177, 6.502], [7.014, 8.454, 10.972], [7.53, 5.866, 17.353], [1.657, 3.068, 8.268], [7.347, 8.009, 8.191], [1.826, 2.3, 11.374], [8.844, 6.832, 10.028], [6.373, 9.893, 6.472], [1.97, 6.083, 11.886], [5.443, 5.162, 12.138], [0.72, 9.937, 11.446], [0.985, 2.749, 5.253], [1.237, 5.369, 5.38], [7.776, 1.983, 10.487], [6.233, 7.219, 5.999], [6.572, 4.59, 5.939], [0.334, 4.105, 5.95], [0.587, 6.216, 17.799], [9.183, 7.129, 19.06], [2.295, 8.257, 22.926], [0.532, 3.324, 24.741], [4.044, 7.144, 23.213], [5.79, 5.737, 22.727], [0.55, 1.645, 21.053], [4.96, 6.164, 16.841], [7.548, 0.517, 24.678], [5.79, 5.424, 20.657], [4.04, 3.328, 24.74], [0.538, 0.515, 24.684], [4.038, 1.893, 23.215], [3.336, 5.869, 14.803], [0.544, 7.141, 23.22], [7.482, 3.005, 19.276], [7.536, 3.327, 24.737], [6.486, 4.901, 14.981], [4.776, 3.532, 16.415], [5.786, 6.815, 19.16], [3.39, 8.237, 17.137], [9.286, 4.476, 24.314], [10.133, 10.13, 14.546], [4.011, 7.829, 19.19], [2.282, 0.48, 22.729], [7.313, 8.146, 19.3], [9.312, 7.016, 15.92], [9.281, 0.532, 20.594], [2.286, 4.476, 24.314], [2.117, 0.364, 20.554], [5.788, 3.008, 22.919], [0.729, 7.943, 19.196], [4.036, 5.768, 24.681], [0.534, 1.89, 23.212], [4.05, 8.576, 24.741], [9.032, 9.068, 16.138], [0.398, 7.043, 21.035], [5.789, 4.478, 24.308], [7.544, 8.576, 24.739], [5.794, 8.26, 22.918], [5.843, 0.44, 20.581], [2.786, 3.892, 18.816], [9.287, 5.736, 22.734], [2.521, 5.196, 20.62], [2.516, 9.108, 19.674], [9.297, 9.729, 24.31], [9.297, 8.258, 22.926], [4.09, 6.885, 21.086], [7.532, 3.156, 17.013], [5.797, 1.681, 18.989], [0.549, 8.573, 24.747], [7.56, 6.908, 21.089], [4.045, 2.48, 18.116], [9.324, 5.646, 20.612], [7.539, 1.892, 23.208], [5.797, 9.726, 24.31], [5.842, 4.215, 18.688], [3.984, 1.139, 21.036], [5.791, 0.484, 22.727], [7.535, 5.769, 24.686], [7.544, 7.143, 23.214], [4.04, 0.517, 24.683], [2.285, 3.004, 22.929], [9.292, 0.483, 22.723], [2.28, 5.732, 22.731], [2.897, 8.595, 14.588], [5.787, 0.668, 11.242], [0.604, 4.484, 20.608], [8.252, 0.562, 16.192], [0.538, 5.765, 24.691], [2.295, 9.726, 24.315], [7.474, 1.734, 21.051], [9.286, 3.011, 22.921], [7.712, 9.752, 20.449], [9.911, 5.697, 12.413], [3.515, 1.355, 16.568], [9.843, 4.236, 16.39], [8.925, 2.601, 14.442], [0.182, 9.721, 20.151], [8.972, 2.192, 16.086], [0.634, 3.069, 18.709], [3.98, 7.577, 12.193], [8.135, 8.747, 14.049], [5.417, 7.855, 14.777], [6.196, 4.725, 16.754], [1.895, 10.442, 16.375], [0.175, 9.045, 17.37], [2.396, 6.624, 19.225], [4.768, 3.66, 13.84], [4.228, 4.262, 20.976], [0.196, 1.772, 16.569], [7.542, 4.355, 20.786], [4.004, 7.258, 15.656], [9.474, 5.763, 17.212], [4.027, 10.159, 12.813], [9.07, 1.733, 18.984], [2.308, 1.277, 18.809], [6.689, 7.314, 12.898], [5.37, 9.302, 19.571]]}, "structure_after_r2SCAN": {"cell_angstrom": [10.5, 10.5, 30.0], "elements": "Si O Si O O O O O O Si O O Si O O O Si O O O Si O O O Si O O O O O Si O Si Si Si Si Si Si O O O O O Si Si O O O Si O O Si O Si Si O O Si O Si O O O O Si O O O O O Si O O O O Hf O O O O Hf O O Hf O Hf Hf O O O O O Hf O Hf O Hf O Hf Hf Hf O Hf O Hf O Hf O Hf O O Hf O O Hf O Hf O O O O O O Hf Hf Hf Hf O O O O Hf O O O O O O O O O Hf O O O O O O O O W Pr O O O W Pr O O Pr O O O W W O O O Pr O", "tags": "11010110011110111000000011111010111100011100100100101001100110111001000112222112122212121111211211121212221122211211221112111221122222221111221211111111111111111111111111", "positions_angstrom": [[0.704, 5.01, 11.83], [7.954, 0.631, 12.697], [9.562, 9.841, 6.541], [9.049, 4.521, 18.412], [8.583, 8.67, 5.933], [1.394, 3.611, 12.33], [3.358, 2.019, 11.702], [3.155, 3.699, 8.096], [9.185, 4.072, 5.836], [6.161, 4.888, 10.739], [3.497, 10.377, 10.125], [0.888, 1.055, 11.757], [7.309, 7.491, 9.738], [2.905, 9.26, 7.828], [2.616, 7.844, 9.88], [5.771, 3.585, 9.839], [2.492, 9.357, 9.371], [1.441, 1.63, 7.531], [7.373, 2.01, 6.015], [2.531, 6.176, 7.546], [7.741, 3.559, 6.467], [5.068, 5.57, 7.825], [2.299, 7.861, 5.605], [6.284, 1.317, 8.287], [4.169, 0.584, 11.405], [1.534, 2.739, 9.839], [9.646, 9.538, 11.672], [6.27, 6.23, 9.846], [7.504, 8.867, 17.142], [8.574, 0.166, 7.558], [3.025, 8.852, 12.845], [7.752, 3.458, 8.123], [3.054, 6.742, 10.943], [6.881, 2.563, 9.188], [6.954, 1.552, 11.862], [8.956, 9.941, 13.104], [7.122, 0.737, 7.03], [2.515, 6.272, 5.928], [0.587, 4.054, 7.551], [1.642, 9.062, 12.082], [7.718, 4.774, 11.305], [3.562, 5.537, 9.976], [2.121, 0.061, 5.627], [1.067, 1.28, 5.962], [9.101, 5.528, 10.957], [4.037, 5.784, 5.451], [10.129, 0.573, 5.628], [0.982, 9.867, 9.714], [3.575, 5.255, 8.38], [0.416, 9.106, 7.052], [6.197, 2.596, 12.804], [7.108, 8.424, 6.632], [-0.072, 4.744, 10.387], [5.492, 5.781, 6.265], [1.964, 9.177, 6.502], [6.911, 8.397, 10.985], [7.454, 5.947, 16.961], [1.657, 3.068, 8.268], [7.347, 8.009, 8.191], [1.765, 2.339, 11.364], [8.795, 6.819, 10.054], [6.373, 9.893, 6.472], [1.88, 6.092, 11.822], [5.248, 5.201, 12.026], [0.61, 10.018, 11.285], [0.985, 2.749, 5.253], [1.237, 5.369, 5.38], [7.725, 2.066, 10.484], [6.233, 7.219, 5.999], [6.572, 4.59, 5.939], [0.334, 4.105, 5.95], [0.557, 6.354, 17.289], [9.121, 7.121, 18.623], [2.212, 8.278, 22.487], [0.449, 3.344, 24.302], [3.961, 7.164, 22.774], [5.706, 5.758, 22.288], [0.466, 1.682, 20.582], [4.729, 6.234, 16.666], [7.465, 0.538, 24.239], [5.719, 5.423, 20.249], [3.957, 3.348, 24.3], [0.455, 0.536, 24.245], [3.955, 1.913, 22.775], [3.185, 5.889, 14.559], [0.461, 7.161, 22.78], [7.4, 3.033, 18.832], [7.453, 3.347, 24.298], [6.238, 5.166, 14.656], [4.742, 3.586, 16.077], [5.738, 6.862, 18.814], [3.144, 8.334, 16.861], [9.203, 4.497, 23.875], [10.115, 10.144, 14.247], [3.941, 7.833, 18.811], [2.199, 0.501, 22.29], [7.237, 8.181, 18.953], [9.192, 7.095, 15.542], [9.191, 0.555, 20.158], [2.203, 4.496, 23.875], [2.031, 0.368, 20.124], [5.705, 3.029, 22.48], [0.69, 7.971, 18.79], [3.953, 5.788, 24.241], [0.451, 1.911, 22.773], [3.967, 8.596, 24.302], [8.907, 9.136, 15.841], [0.316, 7.07, 20.6], [5.706, 4.498, 23.869], [7.46, 8.597, 24.3], [5.711, 8.281, 22.478], [5.744, 0.496, 20.124], [2.693, 3.839, 18.382], [9.204, 5.757, 22.294], [2.448, 5.194, 20.202], [2.451, 9.049, 19.452], [9.214, 9.749, 23.871], [9.214, 8.279, 22.486], [4.001, 6.87, 20.667], [7.415, 3.268, 16.571], [5.693, 1.724, 18.511], [0.466, 8.594, 24.307], [7.521, 6.931, 20.672], [3.876, 2.417, 17.625], [9.252, 5.651, 20.186], [7.456, 1.913, 22.769], [5.714, 9.746, 23.87], [5.804, 4.315, 18.324], [3.886, 1.182, 20.577], [5.708, 0.504, 22.288], [7.452, 5.79, 24.247], [7.461, 7.164, 22.774], [3.958, 0.538, 24.243], [2.202, 3.025, 22.49], [9.209, 0.504, 22.284], [2.197, 5.753, 22.292], [2.648, 8.603, 14.39], [5.72, 0.712, 11.16], [0.522, 4.509, 20.185], [8.178, 0.672, 15.74], [0.455, 5.786, 24.252], [2.212, 9.747, 23.875], [7.38, 1.776, 20.597], [9.203, 3.031, 22.482], [7.616, 9.793, 20.075], [9.854, 5.72, 12.45], [3.286, 1.546, 15.96], [9.776, 4.321, 15.975], [8.883, 2.728, 14.014], [0.094, 9.757, 19.705], [8.866, 2.321, 15.66], [0.533, 3.033, 18.343], [3.876, 7.628, 12.095], [8.055, 8.787, 13.824], [5.205, 7.971, 14.636], [6.067, 4.881, 16.446], [1.636, 10.519, 15.881], [0.067, 9.126, 17.02], [2.338, 6.594, 18.798], [4.489, 3.682, 13.691], [4.153, 4.261, 20.544], [0.082, 1.876, 16.17], [7.487, 4.37, 20.366], [3.778, 7.302, 15.436], [9.428, 5.844, 16.824], [3.915, 10.196, 12.749], [8.963, 1.735, 18.53], [2.208, 1.178, 18.306], [6.558, 7.216, 12.923], [5.286, 9.338, 19.152]]}, "notes_on_the_results": {"known_limit": "Where our DFT code holds a lanthanide's 4f shell in the core, it uses pslibrary's PAW files with an added f projector. That projector was set by agreement with VASP, so a repeat in VASP isn't wholly independent. "}, "run_times": ["melt and quench of 2 cells with the learned potential PET-MAD, 64 runs (170 atoms): 2,576 to 5,684 s each on 4 vCPUs (AMD EPYC, Intel Xeon).", "r²SCAN relaxation in our DFT code, 128 runs (170 atoms): 158 to 1,750 s each on 16 vCPUs (AMD EPYC, Intel Xeon).", "HSE06 single point in our DFT code, 4 runs (170 atoms): 580 to 999 s each on 16 vCPUs (AMD EPYC, Intel Xeon)."]}